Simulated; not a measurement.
{"formula": "Rb3CmV2O8", "space_group": "P-3m1", "property": "refractive index and optical absorption", "method": {"name": "r²SCAN by independent particles, moved to HSE06's gap, without excitons, local fields, phonons or spin–orbit coupling", "program": "dft", "known_error": "We have no test on magnets, and in our tests on 54 other crystals with direct gaps over 1.2 eV, it missed the refractive index measured below the gap by 3% on average."}, "notes": ["In a magnet one shift for all transitions is crude, and those within an ion's own shell, which colour many such crystals, are missing. If p, d or f levels of Cm form a band edge, spin–orbit coupling mixes them, which can brighten a weak or forbidden transition, though not one that parity forbids. r²SCAN misplaces the f levels of Cm, so the transitions from or to them are unreliable.", "Spin–orbit coupling, which is left out, narrows the band gap by an estimated 0.52 eV, and may move the onsets by as much.", "The onsets share the error of HSE06's gap. We have no test on such magnets, and in our tests on four magnetic dioxides of actinides HSE06 missed the measured gap by 0.3 eV on average.", "The remaining notes are on the crystal's structure and ground state.", "Nearly all the compounds of Cm from which the hull is built are copies of like elements' compounds, so a missing competing phase is likelier than usual.", "In a wide-gap oxide of Ti, V, Nb, Ta, Mo or W, the gap in r²SCAN is typically 0 to 15% below the measured edge of absorption, by our tests.", "With spin–orbit coupling a gap in r²SCAN is usually too narrow, so it needn't be nearer the real one than the gap without.", "r²SCAN can choose the wrong magnetic order, or give one to a crystal that really has none."], "caution": "Some of these results are doubtful; see the notes after them.", "values": {"refractive_index_at_long_wavelengths": 1.84, "electronic_permittivity": 3.37, "refractive_index_at_589_nm": 1.87, "refractive_index_at_589_nm_by_polarisation": {"across c": 1.86, "along c": 1.9}, "birefringence_at_long_wavelengths": 0.039, "birefringence_at_589_nm": 0.039, "abbe_number": 30, "onset_of_direct_absorption_at_1_per_μm_eV": 4.82, "onset_above_band_gap_eV": 0.22, "onset_of_direct_absorption_at_10_per_μm_eV": 4.99, "direct_absorption_at_589_nm_per_μm": 0, "efficiency_of_an_ideal_solar_cell_0.5_μm_thick_by_direct_absorption_percent": 0.0}, "structure": {"cell": {"a": 6.078, "c": 7.886}, "sites": [["Rb", "1a", 0, 0, 0], ["Rb", "2d", "1/3", "2/3", 0.3042], ["Cm", "1b", 0, 0, 0.5], ["V", "2d", "1/3", "2/3", 0.751], ["O", "2d", "1/3", "2/3", 0.9599], ["O", "6i", 0.1782, 0.8218, 0.6755]], "relaxed_in": "r²SCAN", "starting_structure": "a guess, made by putting other elements into another crystal's structure, with its cell estimated from like compounds, by learned potentials and a fit to DFT's volumes"}, "ground_state": {"method": "r²SCAN", "program": "dft", "energy_above_hull_meV_per_atom": 0, "magnetic_order": "antiferromagnetic"}, "notes_on_the_results": {"notes": ["Every transition is moved up by 1.60 eV, which makes the least direct gap 4.79 eV, as in HSE06. The band gap in HSE06 is 4.60 eV, and without phonons nothing is absorbed between the two.", "The transition across r²SCAN's least direct gap is weak: its Kane energy 2|p|²/m is 0.16 eV, as a mean over polarisations (0.24 across c and 0.01 along c). That is summed over the 2 transitions within about 0.03 eV of the lowest. The first transition at that point whose mean Kane energy is 1 eV or more lies 0.31 eV higher.", "The polarisations' onsets lie close together: their spread, from where one reaches 1 per μm to where all do, is 0.06 eV.", "Up to 12 eV, the mean ε₂, smoothed by 0.1 eV, has peaks of 2.1 at 5.3 eV, 3.9 at 6.4 eV and 4.3 at 8.8 eV.", "The order of its spins splits polarisations that the given structure makes alike, so the spread of the onsets is unsure, and the birefringence may owe something to that order."]}, "run_times": {"this_property": ["HSE06 single point with band energies (28 atoms, 12 k-points, bands at 5 k-points, spin-polarised): 8.8 min on 16 vCPUs (Intel Xeon).", "r²SCAN single point with independent-particle optics, 2 runs (28 atoms, 72 k-points, spin-polarised): 2.1 min (1 k-point for the optics, 93 empty bands) and 96 min (144 empty bands, k·p interpolation between the k-points) on 16 vCPUs (Intel Xeon).", "Together these used 28 vCPU-hours."]}}